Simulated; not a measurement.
{"formula": "Rb2AuBr7", "space_group": "I4/mmm", "property": "spin–orbit splittings at the band edges", "method": {"name": "r²SCAN with spin–orbit coupling", "program": "dft", "known_error": "In our tests on 11 semiconductors with no atom heavier than tellurium, r²SCAN's split-off energies were typically 5% under the measured ones (in Carrier and Wei, arXiv:cond-mat/0403409), while its gaps are usually too narrow, and its spin splittings have had only one test against measurement (Sakano et al., arXiv:1205.3005)."}, "notes": ["The bands, and so the gap, were made self-consistent with spin–orbit coupling, with no atom moved.", "The crystal has an inversion, which with time reversal keeps every level twofold, so no band's spins are split.", "Coordinates of k are in the reciprocal axes of the conventional cell.", "The remaining notes are on the crystal's structure and ground state.", "In our tests on compounds of Rh, Ir, Pd, Pt or Au with oxygen or a halogen, the gap in r²SCAN+rVV10 was typically 30 to 50% narrower than HSE06's, which may itself be too wide."], "values": {"r²SCAN_gap_without_the_coupling_eV": 1.31, "r²SCAN_gap_with_the_coupling_eV": 1.28, "valence_top_at": "zone-boundary point k = (0, 0, 1)", "conduction_bottom_at": "zone-boundary point k = (0.5, 0.5, 0.5)", "valence_spin_splitting_meV": 0, "valence_spin_splitting_coefficient_α_eV_Å": 0, "conduction_spin_splitting_meV": 0, "conduction_spin_splitting_coefficient_α_eV_Å": 0}, "structure": {"cell": {"a": 7.924, "c": 11.156}, "sites": [["Rb", "4d", 0, 0.5, 0.25], ["Au", "2a", 0, 0, 0], ["Br", "2b", 0, 0, 0.5], ["Br", "4e", 0, 0, 0.2715], ["Br", "8h", 0.2197, 0.2197, 0]], "relaxed_in": "r²SCAN+rVV10", "starting_structure": "a calculated one from the Alexandria database"}, "ground_state": {"method": "r²SCAN+rVV10", "program": "dft", "energy_above_hull_meV_per_atom": 38, "magnetic_order": "none"}, "notes_on_the_results": {"notes": ["Without the coupling, neither edge is a threefold level that lies clear of the other bands, so no split-off energy is given."]}, "run_times": {"this_property": ["r²SCAN single point, 2 runs (10 atoms): 9 s (3×3×3 k-mesh) and 19 s (5×5×5 k-mesh) on 4 vCPUs (Intel Xeon).", "r²SCAN single point with band energies, 2 runs (10 atoms, 3×3×3 k-mesh): 13 s (bands at 21 k-points) and 16 s (bands at 31 k-points) on 4 vCPUs (Intel Xeon).", "r²SCAN+SOC single point with band energies (10 atoms, 3×3×3 k-mesh, with a search for the band edges over many further k-points): 13 s on 16 vCPUs (AMD EPYC).", "Together these used 7.3 vCPU-minutes."]}}